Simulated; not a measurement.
{"series": "recombinative desorption, as the site changes (reaction: Cl* + H* → HCl(g); crystal: Si₀.₂₅Ge₀.₇₅; face: (001)-2×1; cover of the other sites: none)", "what_changes": "the site", "about": "These values are gathered from the members' own records, and the series may have further members that aren't given here. A pair of members is compared in the methods that have both. The methods disagree on it if two put it in opposite orders, each by more than any stated margin, and it's otherwise too close to tell if one is within that margin. Signs are counted likewise. A percentage is null where the mean size is within the margin. Agreement between methods doesn't show that they're right.", "quantities": [{"quantity": "the largest rise on the whole way from the reactants to the products, any desorption included, in eV", "methods_and_checks": ["Plane-wave PAW DFT on slabs in the DFT code, with no zero-point terms. A learned potential proposed the structures, r²SCAN+rVV10 converged them, and any other method is a single point on those. This sort of step missed our check against measurements. Against 6 measured barriers to the desorption of H₂ from Si, Ge and diamond, and of HCl and HBr from Ge, with zero-point terms added and the lowest of our mechanisms for each, r²SCAN+rVV10 was off by 0.33 eV on average (15% of their mean size), and too high in 4. On the same structures the error was 0.34 eV (15%) in HSE06-D3(BJ), 0.43 eV (19%) in rev-vdW-DF2, 0.49 eV (21%) in RPBE. Of 8 differences over 0.3 eV between those cases, r²SCAN+rVV10 had the right sign in 8, and was off by 0.63 eV (39%) on average. Most of the references rest on desorption peaks with an assumed prefactor, and are uncertain by about 15%. The largest misses, on diamond, are each for one mechanism. RPBE has no dispersion term, so can put a state that dispersion binds, as it does a large adsorbed molecule, far too high. The methods' agreement is therefore also counted without it."], "members": [{"member": "at neighbouring atoms of two dimers in one row (Si–Cl and Si–H)", "note": "Its own record lists a doubt.", "r²SCAN+rVV10": 2.7, "HSE06-D3(BJ)": 2.59, "rev-vdW-DF2": 2.41, "RPBE": 2.13}, {"member": "at the two atoms of one dimer (Si–Cl and Si–H)", "note": "No saddle was found. Its own record lists a doubt.", "r²SCAN+rVV10": 2.88, "HSE06-D3(BJ)": 2.79, "rev-vdW-DF2": 2.56, "RPBE": 2.24}], "agreement": {"margin": 0.03, "all methods but RPBE": {"on_each_member's_sign": {"agree": 2, "disagree": 0}, "on_each_pair's_order": {"agree": 1, "disagree": 0}}, "all methods": {"on_each_member's_sign": {"agree": 2, "disagree": 0}, "on_each_pair's_order": {"agree": 1, "disagree": 0}}, "HSE06-D3(BJ) against r²SCAN+rVV10": {"on_each_member's_sign": {"agree": 2, "disagree": 0}, "on_each_pair's_order": {"agree": 1, "disagree": 0}, "mean_difference": -0.1, "mean_absolute_difference_as_percent_of_the_mean_size": 3.6, "mean_absolute_difference_in_changes_between_members_as_percent_of_their_mean_size": 11.1}, "rev-vdW-DF2 against r²SCAN+rVV10": {"on_each_member's_sign": {"agree": 2, "disagree": 0}, "on_each_pair's_order": {"agree": 1, "disagree": 0}, "mean_difference": -0.305, "mean_absolute_difference_as_percent_of_the_mean_size": 10.9, "mean_absolute_difference_in_changes_between_members_as_percent_of_their_mean_size": 16.7}, "RPBE against r²SCAN+rVV10": {"on_each_member's_sign": {"agree": 2, "disagree": 0}, "on_each_pair's_order": {"agree": 1, "disagree": 0}, "mean_difference": -0.605, "mean_absolute_difference_as_percent_of_the_mean_size": 21.7, "mean_absolute_difference_in_changes_between_members_as_percent_of_their_mean_size": 38.9}}}, {"quantity": "the reaction energy, in eV", "methods_and_checks": ["Plane-wave PAW DFT on slabs in the DFT code, with no zero-point terms. A learned potential proposed the structures, r²SCAN+rVV10 converged them, and any other method is a single point on those. This sort of step missed our check against measurements. Against 6 measured barriers to the desorption of H₂ from Si, Ge and diamond, and of HCl and HBr from Ge, with zero-point terms added and the lowest of our mechanisms for each, r²SCAN+rVV10 was off by 0.33 eV on average (15% of their mean size), and too high in 4. On the same structures the error was 0.34 eV (15%) in HSE06-D3(BJ), 0.43 eV (19%) in rev-vdW-DF2, 0.49 eV (21%) in RPBE. Of 8 differences over 0.3 eV between those cases, r²SCAN+rVV10 had the right sign in 8, and was off by 0.63 eV (39%) on average. Most of the references rest on desorption peaks with an assumed prefactor, and are uncertain by about 15%. The largest misses, on diamond, are each for one mechanism. RPBE has no dispersion term, so can put a state that dispersion binds, as it does a large adsorbed molecule, far too high. The methods' agreement is therefore also counted without it."], "members": [{"member": "at neighbouring atoms of two dimers in one row (Si–Cl and Si–H)", "note": "Its own record lists a doubt.", "r²SCAN+rVV10": 2.7, "HSE06-D3(BJ)": 2.59, "rev-vdW-DF2": 2.41, "RPBE": 2.08}, {"member": "at the two atoms of one dimer (Si–Cl and Si–H)", "note": "Its own record lists a doubt.", "r²SCAN+rVV10": 2.88, "HSE06-D3(BJ)": 2.79, "rev-vdW-DF2": 2.56, "RPBE": 2.24}], "agreement": {"margin": 0.03, "all methods but RPBE": {"on_each_member's_sign": {"agree": 2, "disagree": 0}, "on_each_pair's_order": {"agree": 1, "disagree": 0}}, "all methods": {"on_each_member's_sign": {"agree": 2, "disagree": 0}, "on_each_pair's_order": {"agree": 1, "disagree": 0}}, "HSE06-D3(BJ) against r²SCAN+rVV10": {"on_each_member's_sign": {"agree": 2, "disagree": 0}, "on_each_pair's_order": {"agree": 1, "disagree": 0}, "mean_difference": -0.1, "mean_absolute_difference_as_percent_of_the_mean_size": 3.6, "mean_absolute_difference_in_changes_between_members_as_percent_of_their_mean_size": 11.1}, "rev-vdW-DF2 against r²SCAN+rVV10": {"on_each_member's_sign": {"agree": 2, "disagree": 0}, "on_each_pair's_order": {"agree": 1, "disagree": 0}, "mean_difference": -0.305, "mean_absolute_difference_as_percent_of_the_mean_size": 10.9, "mean_absolute_difference_in_changes_between_members_as_percent_of_their_mean_size": 16.7}, "RPBE against r²SCAN+rVV10": {"on_each_member's_sign": {"agree": 2, "disagree": 0}, "on_each_pair's_order": {"agree": 1, "disagree": 0}, "mean_difference": -0.63, "mean_absolute_difference_as_percent_of_the_mean_size": 22.6, "mean_absolute_difference_in_changes_between_members_as_percent_of_their_mean_size": 11.1}}}]}